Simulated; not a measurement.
{"series": "A free film of tetragonal (P4₂/nmc) HfO2 with (100) faces, 8 layers of cations thick, at its crystal's own lattice, with both faces ended alike", "what_changes": "the ending", "about": "These values are gathered from the members' own records, and the series may have further members that aren't given here. A pair of members is compared in the methods that have both. The methods disagree on it if two put it in opposite orders, each by more than any stated margin, and it's otherwise too close to tell if one is within that margin. Signs are counted likewise. A percentage is null where the mean size is within the margin. Agreement between methods doesn't show that they're right.", "quantities": [{"quantity": "the film's gap, in eV", "methods_and_checks": [{"for": ["bare"], "about": "Single points, in VASP unless another code is named, on r²SCAN+rVV10 structures that the learned potential PET-MAD searched, at 0 K with static nuclei. One-shot HSE06 is HSE06's energy and levels on r²SCAN+rVV10's orbitals, without self-consistency. The crystals' ionisation energies in HSE06, one-shot or self-consistent, against 9 from photoemission on oxides and GaN: 7% off on average (our mark is 10%), and 3 are too large in size; the changes between them are 71% off (mark 50%), and 24 of 27 go the right way. This missed our marks. A search with twice the effort, from another seed, found a lower form, by over 0.02 J/m², in 0 of 40 bare films that keep their phase. The largest gain was 0.00 J/m², or 0% of their mean surface energy. The records give the forms so found, but a film with no such start may have missed as much. One-shot gaps are wider than self-consistent ones by 10% in TiO2, 32% in CeO2, and within 5% of them in our other compounds that had both."}, {"for": ["1 × (H2O taken up) on each face", "2 × (H2O taken up) on each face", "3 × (H2O taken up) on each face", "4 × (H2O taken up) on each face", "5 × (H2O taken up) on each face", "1 × (HF taken up) on each face", "3 × (HF taken up) on each face", "1 × (HCl taken up) on each face", "3 × (HCl taken up) on each face", "1 × (NH3 taken up) on each face", "3 × (NH3 taken up) on each face", "1 × (O replaced by NH) on each face", "3 × (O replaced by NH) on each face"], "about": "Single points, in VASP unless another code is named, on r²SCAN+rVV10 structures that the learned potential PET-MAD searched, at 0 K with static nuclei. One-shot HSE06 is HSE06's energy and levels on r²SCAN+rVV10's orbitals, without self-consistency. The crystals' ionisation energies in HSE06, one-shot or self-consistent, against 9 from photoemission on oxides and GaN: 7% off on average (our mark is 10%), and 3 are too large in size; the changes between them are 71% off (mark 50%), and 24 of 27 go the right way. This missed our marks. A search with twice the effort, from another seed, found a lower form, by over 0.02 J/m², in 3 of 34 films with an ending or moved ions that keep their phase. The largest gain was 0.09 J/m², or 8% of their mean surface energy. The records give the forms so found, but a film with no such start may have missed as much. With hydrogen on the faces, the levels depend on which of several nearly tied arrangements is lowest. In 33 of our first 94 watered films with several forms, those within 0.1 eV of each other differed by over 0.5 eV in the vacuum's step, and by up to 1.9 eV, or 30% of an ionisation energy. One-shot gaps are wider than self-consistent ones by 10% in TiO2, 32% in CeO2, and within 5% of them in our other compounds that had both."}, {"for": ["1 × (O replaced by 2 F) on each face", "2 × (O replaced by 2 F) on each face", "3 × (O replaced by 2 F) on each face", "1 × (O replaced by 2 Cl) on each face", "1 × (3 O replaced by 2 N) on each face", "1 × (O added as a peroxide) on each face", "3 × (O added as a peroxide) on each face"], "about": "Single points, in VASP unless another code is named, on r²SCAN+rVV10 structures that the learned potential PET-MAD searched, at 0 K with static nuclei. One-shot HSE06 is HSE06's energy and levels on r²SCAN+rVV10's orbitals, without self-consistency. The crystals' ionisation energies in HSE06, one-shot or self-consistent, against 9 from photoemission on oxides and GaN: 7% off on average (our mark is 10%), and 3 are too large in size; the changes between them are 71% off (mark 50%), and 24 of 27 go the right way. This missed our marks. A search with twice the effort, from another seed, found a lower form, by over 0.02 J/m², in 3 of 34 films with an ending or moved ions that keep their phase. The largest gain was 0.09 J/m², or 8% of their mean surface energy. The records give the forms so found, but a film with no such start may have missed as much. One-shot gaps are wider than self-consistent ones by 10% in TiO2, 32% in CeO2, and within 5% of them in our other compounds that had both."}], "members": [{"member": "bare", "note": "It has left its phase, as it was cut.", "r²SCAN+rVV10": 4.26, "one-shot HSE06": 5.45, "HSE06": 5.31}, {"member": "1 × (H2O taken up) on each face", "note": "A film that we count as having left this phase is 0.09 J/m² lower in r²SCAN+rVV10.", "r²SCAN+rVV10": 4.71, "one-shot HSE06": 5.86}, {"member": "2 × (H2O taken up) on each face", "r²SCAN+rVV10": 4.58, "one-shot HSE06": 5.36}, {"member": "3 × (H2O taken up) on each face", "note": "A film that we count as having left this phase is 0.14 J/m² lower in r²SCAN+rVV10. Any faces with which it leaves its phase are passed over, so its faces needn't be those that it has at other thicknesses. Some of its molecules are on no cation, and its levels depend on how those are turned, so they aren't compared."}, {"member": "4 × (H2O taken up) on each face", "note": "A film that we count as having left this phase is 0.05 J/m² lower in r²SCAN+rVV10. Some of its molecules are on no cation, and its levels depend on how those are turned, so they aren't compared."}, {"member": "5 × (H2O taken up) on each face", "note": "A film that we count as having left this phase is 0.09 J/m² lower in r²SCAN+rVV10. Some of its molecules are on no cation, and its levels depend on how those are turned, so they aren't compared."}, {"member": "1 × (HF taken up) on each face", "note": "A film that we count as having left this phase is 0.05 J/m² lower in r²SCAN+rVV10.", "r²SCAN+rVV10": 4.9, "one-shot HSE06": 6.09, "HSE06": 5.97}, {"member": "3 × (HF taken up) on each face", "note": "A film that we count as having left this phase is 0.14 J/m² lower in r²SCAN+rVV10. Any faces with which it leaves its phase are passed over, so its faces needn't be those that it has at other thicknesses. It was cut through a plane of cations, which left at least one face grooved or stepped, with its outer plane only partly filled. Its layers here are equal groups of cations in order of their heights as cut, and one may span two planes. It lies on another cut of the crystal than the one that breaks the fewest bonds, on which it ended higher or left its phase. Like films may lie on either cut, and a difference between them can be mainly due to that.", "r²SCAN+rVV10": 5.16, "one-shot HSE06": 6.38}, {"member": "1 × (HCl taken up) on each face", "r²SCAN+rVV10": 4.85, "one-shot HSE06": 6.02}, {"member": "3 × (HCl taken up) on each face", "note": "Some of its molecules are on no cation, and its levels depend on how those are turned, so they aren't compared."}, {"member": "1 × (NH3 taken up) on each face", "note": "A film that we count as having left this phase is 0.14 J/m² lower in r²SCAN+rVV10. Any faces with which it leaves its phase are passed over, so its faces needn't be those that it has at other thicknesses.", "r²SCAN+rVV10": 4.28, "one-shot HSE06": 5.28}, {"member": "3 × (NH3 taken up) on each face", "note": "Some of its molecules are on no cation, and its levels depend on how those are turned, so they aren't compared."}, {"member": "1 × (O replaced by 2 F) on each face", "note": "A film that we count as having left this phase is 0.15 J/m² lower in r²SCAN+rVV10. Any faces with which it leaves its phase are passed over, so its faces needn't be those that it has at other thicknesses.", "r²SCAN+rVV10": 4.88, "one-shot HSE06": 6.1, "HSE06": 5.99}, {"member": "2 × (O replaced by 2 F) on each face", "note": "A film that we count as having left this phase is 0.19 J/m² lower in r²SCAN+rVV10. Any faces with which it leaves its phase are passed over, so its faces needn't be those that it has at other thicknesses.", "r²SCAN+rVV10": 5.38, "one-shot HSE06": 6.59}, {"member": "3 × (O replaced by 2 F) on each face", "note": "A film that we count as having left this phase is 0.03 J/m² lower in r²SCAN+rVV10. It was cut through a plane of cations, which left at least one face grooved or stepped, with its outer plane only partly filled. Its layers here are equal groups of cations in order of their heights as cut, and one may span two planes. It lies on another cut of the crystal than the one that breaks the fewest bonds, on which it ended higher or left its phase. Like films may lie on either cut, and a difference between them can be mainly due to that.", "r²SCAN+rVV10": 5.22, "one-shot HSE06": 6.44}, {"member": "1 × (O replaced by 2 Cl) on each face", "note": "A film that we count as having left this phase is 0.09 J/m² lower in r²SCAN+rVV10.", "r²SCAN+rVV10": 4.09, "one-shot HSE06": 5.22}, {"member": "1 × (O replaced by NH) on each face", "note": "A film that we count as having left this phase is 0.15 J/m² lower in r²SCAN+rVV10. Any faces with which it leaves its phase are passed over, so its faces needn't be those that it has at other thicknesses.", "r²SCAN+rVV10": 4.34, "one-shot HSE06": 5.4, "HSE06": 5.19}, {"member": "3 × (O replaced by NH) on each face", "note": "A film that we count as having left this phase is 0.13 J/m² lower in r²SCAN+rVV10. Any faces with which it leaves its phase are passed over, so its faces needn't be those that it has at other thicknesses.", "r²SCAN+rVV10": 3.75, "one-shot HSE06": 4.44, "HSE06": 4.32}, {"member": "1 × (3 O replaced by 2 N) on each face", "note": "A film that we count as having left this phase is 0.19 J/m² lower in r²SCAN+rVV10. Any faces with which it leaves its phase are passed over, so its faces needn't be those that it has at other thicknesses.", "r²SCAN+rVV10": 3.75, "one-shot HSE06": 4.68, "HSE06": 4.6}, {"member": "1 × (O added as a peroxide) on each face", "note": "A film that we count as having left this phase is 0.30 J/m² lower in r²SCAN+rVV10. Any faces with which it leaves its phase are passed over, so its faces needn't be those that it has at other thicknesses.", "r²SCAN+rVV10": 4.06, "one-shot HSE06": 5.36, "HSE06": 5.25}, {"member": "3 × (O added as a peroxide) on each face", "note": "A film that we count as having left this phase is 0.29 J/m² lower in r²SCAN+rVV10. Any faces with which it leaves its phase are passed over, so its faces needn't be those that it has at other thicknesses.", "r²SCAN+rVV10": 3.17, "one-shot HSE06": 4.68}], "agreement": {"margin": 0.05, "all methods": {"on_each_member's_sign": {"agree": 16, "disagree": 0}, "on_each_pair's_order": {"agree": 106, "disagree": 5, "too_close_to_tell": 9}}, "one-shot HSE06 against r²SCAN+rVV10": {"on_each_member's_sign": {"agree": 16, "disagree": 0}, "on_each_pair's_order": {"agree": 106, "disagree": 3, "too_close_to_tell": 11}, "mean_difference": 1.12, "mean_absolute_difference_as_percent_of_the_mean_size": 25.2, "mean_absolute_difference_in_changes_between_members_as_percent_of_their_mean_size": 30.3}, "HSE06 against r²SCAN+rVV10": {"on_each_member's_sign": {"agree": 7, "disagree": 0}, "on_each_pair's_order": {"agree": 17, "disagree": 2, "too_close_to_tell": 2}, "mean_difference": 0.956, "mean_absolute_difference_as_percent_of_the_mean_size": 22.3, "mean_absolute_difference_in_changes_between_members_as_percent_of_their_mean_size": 43.4}}}, {"quantity": "the crystal's ionisation energy through the film's faces, as their mean, in eV", "methods_and_checks": [{"for": ["bare"], "about": "Single points, in VASP unless another code is named, on r²SCAN+rVV10 structures that the learned potential PET-MAD searched, at 0 K with static nuclei. One-shot HSE06 is HSE06's energy and levels on r²SCAN+rVV10's orbitals, without self-consistency. The crystals' ionisation energies in HSE06, one-shot or self-consistent, against 9 from photoemission on oxides and GaN: 7% off on average (our mark is 10%), and 3 are too large in size; the changes between them are 71% off (mark 50%), and 24 of 27 go the right way. This missed our marks. A search with twice the effort, from another seed, found a lower form, by over 0.02 J/m², in 0 of 40 bare films that keep their phase. The largest gain was 0.00 J/m², or 0% of their mean surface energy. The records give the forms so found, but a film with no such start may have missed as much. One-shot gaps are wider than self-consistent ones by 10% in TiO2, 32% in CeO2, and within 5% of them in our other compounds that had both."}, {"for": ["1 × (H2O taken up) on each face", "2 × (H2O taken up) on each face", "3 × (H2O taken up) on each face", "4 × (H2O taken up) on each face", "5 × (H2O taken up) on each face", "1 × (HF taken up) on each face", "3 × (HF taken up) on each face", "1 × (HCl taken up) on each face", "3 × (HCl taken up) on each face", "1 × (NH3 taken up) on each face", "3 × (NH3 taken up) on each face", "1 × (O replaced by NH) on each face", "3 × (O replaced by NH) on each face"], "about": "Single points, in VASP unless another code is named, on r²SCAN+rVV10 structures that the learned potential PET-MAD searched, at 0 K with static nuclei. One-shot HSE06 is HSE06's energy and levels on r²SCAN+rVV10's orbitals, without self-consistency. The crystals' ionisation energies in HSE06, one-shot or self-consistent, against 9 from photoemission on oxides and GaN: 7% off on average (our mark is 10%), and 3 are too large in size; the changes between them are 71% off (mark 50%), and 24 of 27 go the right way. This missed our marks. A search with twice the effort, from another seed, found a lower form, by over 0.02 J/m², in 3 of 34 films with an ending or moved ions that keep their phase. The largest gain was 0.09 J/m², or 8% of their mean surface energy. The records give the forms so found, but a film with no such start may have missed as much. With hydrogen on the faces, the levels depend on which of several nearly tied arrangements is lowest. In 33 of our first 94 watered films with several forms, those within 0.1 eV of each other differed by over 0.5 eV in the vacuum's step, and by up to 1.9 eV, or 30% of an ionisation energy. One-shot gaps are wider than self-consistent ones by 10% in TiO2, 32% in CeO2, and within 5% of them in our other compounds that had both."}, {"for": ["1 × (O replaced by 2 F) on each face", "2 × (O replaced by 2 F) on each face", "3 × (O replaced by 2 F) on each face", "1 × (O replaced by 2 Cl) on each face", "1 × (3 O replaced by 2 N) on each face", "1 × (O added as a peroxide) on each face", "3 × (O added as a peroxide) on each face"], "about": "Single points, in VASP unless another code is named, on r²SCAN+rVV10 structures that the learned potential PET-MAD searched, at 0 K with static nuclei. One-shot HSE06 is HSE06's energy and levels on r²SCAN+rVV10's orbitals, without self-consistency. The crystals' ionisation energies in HSE06, one-shot or self-consistent, against 9 from photoemission on oxides and GaN: 7% off on average (our mark is 10%), and 3 are too large in size; the changes between them are 71% off (mark 50%), and 24 of 27 go the right way. This missed our marks. A search with twice the effort, from another seed, found a lower form, by over 0.02 J/m², in 3 of 34 films with an ending or moved ions that keep their phase. The largest gain was 0.09 J/m², or 8% of their mean surface energy. The records give the forms so found, but a film with no such start may have missed as much. One-shot gaps are wider than self-consistent ones by 10% in TiO2, 32% in CeO2, and within 5% of them in our other compounds that had both."}], "members": [{"member": "bare", "note": "It has left its phase, as it was cut."}, {"member": "1 × (H2O taken up) on each face", "note": "A film that we count as having left this phase is 0.09 J/m² lower in r²SCAN+rVV10.", "r²SCAN+rVV10": 7.33, "one-shot HSE06": 8.04}, {"member": "2 × (H2O taken up) on each face", "r²SCAN+rVV10": 5.48, "one-shot HSE06": 6.18}, {"member": "3 × (H2O taken up) on each face", "note": "A film that we count as having left this phase is 0.14 J/m² lower in r²SCAN+rVV10. Any faces with which it leaves its phase are passed over, so its faces needn't be those that it has at other thicknesses. Some of its molecules are on no cation, and its levels depend on how those are turned, so they aren't compared."}, {"member": "4 × (H2O taken up) on each face", "note": "A film that we count as having left this phase is 0.05 J/m² lower in r²SCAN+rVV10. Some of its molecules are on no cation, and its levels depend on how those are turned, so they aren't compared."}, {"member": "5 × (H2O taken up) on each face", "note": "A film that we count as having left this phase is 0.09 J/m² lower in r²SCAN+rVV10. Some of its molecules are on no cation, and its levels depend on how those are turned, so they aren't compared."}, {"member": "1 × (HF taken up) on each face", "note": "A film that we count as having left this phase is 0.05 J/m² lower in r²SCAN+rVV10.", "r²SCAN+rVV10": 7.63, "one-shot HSE06": 8.33, "HSE06": 8.36}, {"member": "3 × (HF taken up) on each face", "note": "A film that we count as having left this phase is 0.14 J/m² lower in r²SCAN+rVV10. Any faces with which it leaves its phase are passed over, so its faces needn't be those that it has at other thicknesses. It was cut through a plane of cations, which left at least one face grooved or stepped, with its outer plane only partly filled. Its layers here are equal groups of cations in order of their heights as cut, and one may span two planes. It lies on another cut of the crystal than the one that breaks the fewest bonds, on which it ended higher or left its phase. Like films may lie on either cut, and a difference between them can be mainly due to that.", "r²SCAN+rVV10": 7.7, "one-shot HSE06": 8.41}, {"member": "1 × (HCl taken up) on each face", "r²SCAN+rVV10": 8.15, "one-shot HSE06": 8.86}, {"member": "3 × (HCl taken up) on each face", "note": "Some of its molecules are on no cation, and its levels depend on how those are turned, so they aren't compared."}, {"member": "1 × (NH3 taken up) on each face", "note": "A film that we count as having left this phase is 0.14 J/m² lower in r²SCAN+rVV10. Any faces with which it leaves its phase are passed over, so its faces needn't be those that it has at other thicknesses.", "r²SCAN+rVV10": 6.28, "one-shot HSE06": 6.99}, {"member": "3 × (NH3 taken up) on each face", "note": "Some of its molecules are on no cation, and its levels depend on how those are turned, so they aren't compared."}, {"member": "1 × (O replaced by 2 F) on each face", "note": "A film that we count as having left this phase is 0.15 J/m² lower in r²SCAN+rVV10. Any faces with which it leaves its phase are passed over, so its faces needn't be those that it has at other thicknesses.", "r²SCAN+rVV10": 8.38, "one-shot HSE06": 9.09, "HSE06": 9.15}, {"member": "2 × (O replaced by 2 F) on each face", "note": "A film that we count as having left this phase is 0.19 J/m² lower in r²SCAN+rVV10. Any faces with which it leaves its phase are passed over, so its faces needn't be those that it has at other thicknesses.", "r²SCAN+rVV10": 9.97, "one-shot HSE06": 10.68}, {"member": "3 × (O replaced by 2 F) on each face", "note": "A film that we count as having left this phase is 0.03 J/m² lower in r²SCAN+rVV10. It was cut through a plane of cations, which left at least one face grooved or stepped, with its outer plane only partly filled. Its layers here are equal groups of cations in order of their heights as cut, and one may span two planes. It lies on another cut of the crystal than the one that breaks the fewest bonds, on which it ended higher or left its phase. Like films may lie on either cut, and a difference between them can be mainly due to that.", "r²SCAN+rVV10": 9.61, "one-shot HSE06": 10.32}, {"member": "1 × (O replaced by 2 Cl) on each face", "note": "A film that we count as having left this phase is 0.09 J/m² lower in r²SCAN+rVV10.", "r²SCAN+rVV10": 9.17, "one-shot HSE06": 9.88}, {"member": "1 × (O replaced by NH) on each face", "note": "A film that we count as having left this phase is 0.15 J/m² lower in r²SCAN+rVV10. Any faces with which it leaves its phase are passed over, so its faces needn't be those that it has at other thicknesses.", "r²SCAN+rVV10": 6.4, "one-shot HSE06": 7.11, "HSE06": 7.03}, {"member": "3 × (O replaced by NH) on each face", "note": "A film that we count as having left this phase is 0.13 J/m² lower in r²SCAN+rVV10. Any faces with which it leaves its phase are passed over, so its faces needn't be those that it has at other thicknesses.", "r²SCAN+rVV10": 5.44, "one-shot HSE06": 6.15, "HSE06": 6.04}, {"member": "1 × (3 O replaced by 2 N) on each face", "note": "A film that we count as having left this phase is 0.19 J/m² lower in r²SCAN+rVV10. Any faces with which it leaves its phase are passed over, so its faces needn't be those that it has at other thicknesses.", "r²SCAN+rVV10": 6.44, "one-shot HSE06": 7.15, "HSE06": 7.06}, {"member": "1 × (O added as a peroxide) on each face", "note": "A film that we count as having left this phase is 0.30 J/m² lower in r²SCAN+rVV10. Any faces with which it leaves its phase are passed over, so its faces needn't be those that it has at other thicknesses.", "r²SCAN+rVV10": 7.07, "one-shot HSE06": 7.78, "HSE06": 7.77}, {"member": "3 × (O added as a peroxide) on each face", "note": "A film that we count as having left this phase is 0.29 J/m² lower in r²SCAN+rVV10. Any faces with which it leaves its phase are passed over, so its faces needn't be those that it has at other thicknesses.", "r²SCAN+rVV10": 8.85, "one-shot HSE06": 9.56}], "agreement": {"margin": 0.05, "all methods": {"on_each_member's_sign": {"agree": 15, "disagree": 0}, "on_each_pair's_order": {"agree": 103, "disagree": 0, "too_close_to_tell": 2}}, "one-shot HSE06 against r²SCAN+rVV10": {"on_each_member's_sign": {"agree": 15, "disagree": 0}, "on_each_pair's_order": {"agree": 103, "disagree": 0, "too_close_to_tell": 2}, "mean_difference": 0.709, "mean_absolute_difference_as_percent_of_the_mean_size": 9.3, "mean_absolute_difference_in_changes_between_members_as_percent_of_their_mean_size": 0.1}, "HSE06 against r²SCAN+rVV10": {"on_each_member's_sign": {"agree": 6, "disagree": 0}, "on_each_pair's_order": {"agree": 14, "disagree": 0, "too_close_to_tell": 1}, "mean_difference": 0.675, "mean_absolute_difference_as_percent_of_the_mean_size": 9.8, "mean_absolute_difference_in_changes_between_members_as_percent_of_their_mean_size": 6.6}}}, {"quantity": "the mean surface stress, in N/m", "methods_and_checks": [{"for": ["bare"], "about": "Single points, in VASP unless another code is named, on r²SCAN+rVV10 structures that the learned potential PET-MAD searched, at 0 K with static nuclei. One-shot HSE06 is HSE06's energy and levels on r²SCAN+rVV10's orbitals, without self-consistency. It hasn't been checked against measurements. A search with twice the effort, from another seed, found a lower form, by over 0.02 J/m², in 0 of 40 bare films that keep their phase. The largest gain was 0.00 J/m², or 0% of their mean surface energy. The records give the forms so found, but a film with no such start may have missed as much."}, {"for": ["1 × (H2O taken up) on each face", "2 × (H2O taken up) on each face", "3 × (H2O taken up) on each face", "4 × (H2O taken up) on each face", "5 × (H2O taken up) on each face", "1 × (HF taken up) on each face", "3 × (HF taken up) on each face", "1 × (HCl taken up) on each face", "3 × (HCl taken up) on each face", "1 × (NH3 taken up) on each face", "3 × (NH3 taken up) on each face", "1 × (O replaced by 2 F) on each face", "2 × (O replaced by 2 F) on each face", "3 × (O replaced by 2 F) on each face", "1 × (O replaced by 2 Cl) on each face", "1 × (O replaced by NH) on each face", "3 × (O replaced by NH) on each face", "1 × (3 O replaced by 2 N) on each face", "1 × (O added as a peroxide) on each face", "3 × (O added as a peroxide) on each face"], "about": "Single points, in VASP unless another code is named, on r²SCAN+rVV10 structures that the learned potential PET-MAD searched, at 0 K with static nuclei. One-shot HSE06 is HSE06's energy and levels on r²SCAN+rVV10's orbitals, without self-consistency. It hasn't been checked against measurements. A search with twice the effort, from another seed, found a lower form, by over 0.02 J/m², in 3 of 34 films with an ending or moved ions that keep their phase. The largest gain was 0.09 J/m², or 8% of their mean surface energy. The records give the forms so found, but a film with no such start may have missed as much."}], "members": [{"member": "bare", "note": "It has left its phase, as it was cut."}, {"member": "1 × (H2O taken up) on each face", "note": "A film that we count as having left this phase is 0.09 J/m² lower in r²SCAN+rVV10.", "r²SCAN+rVV10": 0.84}, {"member": "2 × (H2O taken up) on each face", "r²SCAN+rVV10": 0.65}, {"member": "3 × (H2O taken up) on each face", "note": "A film that we count as having left this phase is 0.14 J/m² lower in r²SCAN+rVV10. Any faces with which it leaves its phase are passed over, so its faces needn't be those that it has at other thicknesses. Some of its molecules are on no cation, and its levels depend on how those are turned, so they aren't compared.", "r²SCAN+rVV10": 1.16}, {"member": "4 × (H2O taken up) on each face", "note": "A film that we count as having left this phase is 0.05 J/m² lower in r²SCAN+rVV10. Some of its molecules are on no cation, and its levels depend on how those are turned, so they aren't compared.", "r²SCAN+rVV10": 1.84}, {"member": "5 × (H2O taken up) on each face", "note": "A film that we count as having left this phase is 0.09 J/m² lower in r²SCAN+rVV10. Some of its molecules are on no cation, and its levels depend on how those are turned, so they aren't compared.", "r²SCAN+rVV10": 2.38}, {"member": "1 × (HF taken up) on each face", "note": "A film that we count as having left this phase is 0.05 J/m² lower in r²SCAN+rVV10.", "r²SCAN+rVV10": 0.5}, {"member": "3 × (HF taken up) on each face", "note": "A film that we count as having left this phase is 0.14 J/m² lower in r²SCAN+rVV10. Any faces with which it leaves its phase are passed over, so its faces needn't be those that it has at other thicknesses. It was cut through a plane of cations, which left at least one face grooved or stepped, with its outer plane only partly filled. Its layers here are equal groups of cations in order of their heights as cut, and one may span two planes. It lies on another cut of the crystal than the one that breaks the fewest bonds, on which it ended higher or left its phase. Like films may lie on either cut, and a difference between them can be mainly due to that.", "r²SCAN+rVV10": 0.32}, {"member": "1 × (HCl taken up) on each face", "r²SCAN+rVV10": 0.51}, {"member": "3 × (HCl taken up) on each face", "note": "Some of its molecules are on no cation, and its levels depend on how those are turned, so they aren't compared.", "r²SCAN+rVV10": -0.57}, {"member": "1 × (NH3 taken up) on each face", "note": "A film that we count as having left this phase is 0.14 J/m² lower in r²SCAN+rVV10. Any faces with which it leaves its phase are passed over, so its faces needn't be those that it has at other thicknesses.", "r²SCAN+rVV10": -0.51}, {"member": "3 × (NH3 taken up) on each face", "note": "Some of its molecules are on no cation, and its levels depend on how those are turned, so they aren't compared.", "r²SCAN+rVV10": 1.14}, {"member": "1 × (O replaced by 2 F) on each face", "note": "A film that we count as having left this phase is 0.15 J/m² lower in r²SCAN+rVV10. Any faces with which it leaves its phase are passed over, so its faces needn't be those that it has at other thicknesses.", "r²SCAN+rVV10": 0.9}, {"member": "2 × (O replaced by 2 F) on each face", "note": "A film that we count as having left this phase is 0.19 J/m² lower in r²SCAN+rVV10. Any faces with which it leaves its phase are passed over, so its faces needn't be those that it has at other thicknesses.", "r²SCAN+rVV10": -0.04}, {"member": "3 × (O replaced by 2 F) on each face", "note": "A film that we count as having left this phase is 0.03 J/m² lower in r²SCAN+rVV10. It was cut through a plane of cations, which left at least one face grooved or stepped, with its outer plane only partly filled. Its layers here are equal groups of cations in order of their heights as cut, and one may span two planes. It lies on another cut of the crystal than the one that breaks the fewest bonds, on which it ended higher or left its phase. Like films may lie on either cut, and a difference between them can be mainly due to that.", "r²SCAN+rVV10": 0.08}, {"member": "1 × (O replaced by 2 Cl) on each face", "note": "A film that we count as having left this phase is 0.09 J/m² lower in r²SCAN+rVV10.", "r²SCAN+rVV10": 1.39}, {"member": "1 × (O replaced by NH) on each face", "note": "A film that we count as having left this phase is 0.15 J/m² lower in r²SCAN+rVV10. Any faces with which it leaves its phase are passed over, so its faces needn't be those that it has at other thicknesses.", "r²SCAN+rVV10": 4.47}, {"member": "3 × (O replaced by NH) on each face", "note": "A film that we count as having left this phase is 0.13 J/m² lower in r²SCAN+rVV10. Any faces with which it leaves its phase are passed over, so its faces needn't be those that it has at other thicknesses.", "r²SCAN+rVV10": 3.96}, {"member": "1 × (3 O replaced by 2 N) on each face", "note": "A film that we count as having left this phase is 0.19 J/m² lower in r²SCAN+rVV10. Any faces with which it leaves its phase are passed over, so its faces needn't be those that it has at other thicknesses.", "r²SCAN+rVV10": 1.05}, {"member": "1 × (O added as a peroxide) on each face", "note": "A film that we count as having left this phase is 0.30 J/m² lower in r²SCAN+rVV10. Any faces with which it leaves its phase are passed over, so its faces needn't be those that it has at other thicknesses.", "r²SCAN+rVV10": 2.72}, {"member": "3 × (O added as a peroxide) on each face", "note": "A film that we count as having left this phase is 0.29 J/m² lower in r²SCAN+rVV10. Any faces with which it leaves its phase are passed over, so its faces needn't be those that it has at other thicknesses.", "r²SCAN+rVV10": 1.05}]}, {"quantity": "the mean surface energy of its two faces, against free H2O at 0 K, in J/m²", "methods_and_checks": ["Single points, in VASP unless another code is named, on r²SCAN+rVV10 structures that the learned potential PET-MAD searched, at 0 K with static nuclei. One-shot HSE06 is HSE06's energy and levels on r²SCAN+rVV10's orbitals, without self-consistency. r²SCAN+rVV10's adsorption energies of water, with no vibrations, against 10 heats measured on oxides' powders: 39% off on average (our mark is 25%), and 10 are too large in size; the changes between them are 59% off (mark 50%), and 26 of 33 go the right way. This missed our marks. r²SCAN+rVV10's adsorption energies of water and ammonia, with no vibrations, against 6 from thermal desorption off single faces of TiO2 and MgO: 24% off on average (our mark is 25%), and 5 are too large in size; the changes between them are 40% off (mark 50%), and 6 of 6 go the right way. This met our marks. r²SCAN+rVV10's surface energies with water, against 7 measured on powders: 62% off on average (our mark is 25%), and 0 are too large in size; the changes between them are 92% off (mark 50%), and 13 of 17 go the right way. This missed our marks. A search with twice the effort, from another seed, found a lower form, by over 0.02 J/m², in 3 of 34 films with an ending or moved ions that keep their phase. The largest gain was 0.09 J/m², or 8% of their mean surface energy. The records give the forms so found, but a film with no such start may have missed as much."], "members": [{"member": "1 × (H2O taken up) on each face", "note": "A film that we count as having left this phase is 0.09 J/m² lower in r²SCAN+rVV10.", "r²SCAN+rVV10": 0.942, "r²SCAN": 0.726, "PBEsol": 0.662, "LDA": 0.768, "one-shot HSE06": 0.632}, {"member": "2 × (H2O taken up) on each face", "r²SCAN+rVV10": 0.28, "r²SCAN": 0.135, "PBEsol": 0.083, "LDA": 0.014, "one-shot HSE06": 0.134}, {"member": "3 × (H2O taken up) on each face", "note": "A film that we count as having left this phase is 0.14 J/m² lower in r²SCAN+rVV10. Any faces with which it leaves its phase are passed over, so its faces needn't be those that it has at other thicknesses. Some of its molecules are on no cation, and its levels depend on how those are turned, so they aren't compared.", "r²SCAN+rVV10": -0.168, "r²SCAN": -0.253, "PBEsol": -0.322, "LDA": -0.538, "one-shot HSE06": -0.187}, {"member": "4 × (H2O taken up) on each face", "note": "A film that we count as having left this phase is 0.05 J/m² lower in r²SCAN+rVV10. Some of its molecules are on no cation, and its levels depend on how those are turned, so they aren't compared.", "r²SCAN+rVV10": -0.524, "r²SCAN": -0.547, "PBEsol": -0.602, "LDA": -0.955, "one-shot HSE06": -0.403}, {"member": "5 × (H2O taken up) on each face", "note": "A film that we count as having left this phase is 0.09 J/m² lower in r²SCAN+rVV10. Some of its molecules are on no cation, and its levels depend on how those are turned, so they aren't compared.", "r²SCAN+rVV10": -0.829, "r²SCAN": -0.817, "PBEsol": -0.925, "LDA": -1.416, "one-shot HSE06": -0.637}], "agreement": {"margin": 0.02, "all methods": {"on_each_member's_sign": {"agree": 4, "disagree": 0, "too_close_to_tell": 1}, "on_each_pair's_order": {"agree": 10, "disagree": 0}}, "r²SCAN against r²SCAN+rVV10": {"on_each_member's_sign": {"agree": 5, "disagree": 0}, "on_each_pair's_order": {"agree": 10, "disagree": 0}, "mean_difference": -0.0914, "mean_absolute_difference_as_percent_of_the_mean_size": 17.5, "mean_absolute_difference_in_changes_between_members_as_percent_of_their_mean_size": 13.3}, "PBEsol against r²SCAN+rVV10": {"on_each_member's_sign": {"agree": 5, "disagree": 0}, "on_each_pair's_order": {"agree": 10, "disagree": 0}, "mean_difference": -0.161, "mean_absolute_difference_as_percent_of_the_mean_size": 29.3, "mean_absolute_difference_in_changes_between_members_as_percent_of_their_mean_size": 11.6}, "LDA against r²SCAN+rVV10": {"on_each_member's_sign": {"agree": 4, "disagree": 0, "too_close_to_tell": 1}, "on_each_pair's_order": {"agree": 10, "disagree": 0}, "mean_difference": -0.366, "mean_absolute_difference_as_percent_of_the_mean_size": 66.6, "mean_absolute_difference_in_changes_between_members_as_percent_of_their_mean_size": 22.8}, "one-shot HSE06 against r²SCAN+rVV10": {"on_each_member's_sign": {"agree": 5, "disagree": 0}, "on_each_pair's_order": {"agree": 10, "disagree": 0}, "mean_difference": -0.0324, "mean_absolute_difference_as_percent_of_the_mean_size": 28.7, "mean_absolute_difference_in_changes_between_members_as_percent_of_their_mean_size": 29.2}}}, {"quantity": "the film's energy over the compound's usual crystal, against free H2O at 0 K, in meV per cation", "methods_and_checks": ["Single points, in VASP unless another code is named, on r²SCAN+rVV10 structures that the learned potential PET-MAD searched, at 0 K with static nuclei. One-shot HSE06 is HSE06's energy and levels on r²SCAN+rVV10's orbitals, without self-consistency. r²SCAN+rVV10's adsorption energies of water, with no vibrations, against 10 heats measured on oxides' powders: 39% off on average (our mark is 25%), and 10 are too large in size; the changes between them are 59% off (mark 50%), and 26 of 33 go the right way. This missed our marks. r²SCAN+rVV10's adsorption energies of water and ammonia, with no vibrations, against 6 from thermal desorption off single faces of TiO2 and MgO: 24% off on average (our mark is 25%), and 5 are too large in size; the changes between them are 40% off (mark 50%), and 6 of 6 go the right way. This met our marks. r²SCAN+rVV10's surface energies with water, against 7 measured on powders: 62% off on average (our mark is 25%), and 0 are too large in size; the changes between them are 92% off (mark 50%), and 13 of 17 go the right way. This missed our marks. A search with twice the effort, from another seed, found a lower form, by over 0.02 J/m², in 3 of 34 films with an ending or moved ions that keep their phase. The largest gain was 0.09 J/m², or 8% of their mean surface energy. The records give the forms so found, but a film with no such start may have missed as much."], "members": [{"member": "1 × (H2O taken up) on each face", "note": "A film that we count as having left this phase is 0.09 J/m² lower in r²SCAN+rVV10.", "r²SCAN+rVV10": 397.9, "r²SCAN": 355.8, "PBEsol": 324.7, "LDA": 334.8, "one-shot HSE06": 336.8}, {"member": "2 × (H2O taken up) on each face", "r²SCAN+rVV10": 208.1, "r²SCAN": 186.3, "PBEsol": 158.5, "LDA": 118.5, "one-shot HSE06": 193.8}, {"member": "3 × (H2O taken up) on each face", "note": "A film that we count as having left this phase is 0.14 J/m² lower in r²SCAN+rVV10. Any faces with which it leaves its phase are passed over, so its faces needn't be those that it has at other thicknesses. Some of its molecules are on no cation, and its levels depend on how those are turned, so they aren't compared.", "r²SCAN+rVV10": 79.7, "r²SCAN": 75.0, "PBEsol": 42.4, "LDA": -39.8, "one-shot HSE06": 101.8}, {"member": "4 × (H2O taken up) on each face", "note": "A film that we count as having left this phase is 0.05 J/m² lower in r²SCAN+rVV10. Some of its molecules are on no cation, and its levels depend on how those are turned, so they aren't compared.", "r²SCAN+rVV10": -22.6, "r²SCAN": -9.4, "PBEsol": -38.0, "LDA": -159.5, "one-shot HSE06": 39.9}, {"member": "5 × (H2O taken up) on each face", "note": "A film that we count as having left this phase is 0.09 J/m² lower in r²SCAN+rVV10. Some of its molecules are on no cation, and its levels depend on how those are turned, so they aren't compared.", "r²SCAN+rVV10": -110.2, "r²SCAN": -86.9, "PBEsol": -130.5, "LDA": -291.8, "one-shot HSE06": -27.2}], "agreement": {"margin": 3.0, "all methods": {"on_each_member's_sign": {"agree": 3, "disagree": 2}, "on_each_pair's_order": {"agree": 10, "disagree": 0}}, "r²SCAN against r²SCAN+rVV10": {"on_each_member's_sign": {"agree": 5, "disagree": 0}, "on_each_pair's_order": {"agree": 10, "disagree": 0}, "mean_difference": -6.42, "mean_absolute_difference_as_percent_of_the_mean_size": 12.8, "mean_absolute_difference_in_changes_between_members_as_percent_of_their_mean_size": 13.3}, "PBEsol against r²SCAN+rVV10": {"on_each_member's_sign": {"agree": 5, "disagree": 0}, "on_each_pair's_order": {"agree": 10, "disagree": 0}, "mean_difference": -39.2, "mean_absolute_difference_as_percent_of_the_mean_size": 23.9, "mean_absolute_difference_in_changes_between_members_as_percent_of_their_mean_size": 11.6}, "LDA against r²SCAN+rVV10": {"on_each_member's_sign": {"agree": 4, "disagree": 1}, "on_each_pair's_order": {"agree": 10, "disagree": 0}, "mean_difference": -118.0, "mean_absolute_difference_as_percent_of_the_mean_size": 72.2, "mean_absolute_difference_in_changes_between_members_as_percent_of_their_mean_size": 22.8}, "one-shot HSE06 against r²SCAN+rVV10": {"on_each_member's_sign": {"agree": 4, "disagree": 1}, "on_each_pair's_order": {"agree": 10, "disagree": 0}, "mean_difference": 18.4, "mean_absolute_difference_as_percent_of_the_mean_size": 29.7, "mean_absolute_difference_in_changes_between_members_as_percent_of_their_mean_size": 29.3}}}, {"quantity": "the mean surface energy of its two faces, against free HF at 0 K, in J/m²", "methods_and_checks": ["Single points, in VASP unless another code is named, on r²SCAN+rVV10 structures that the learned potential PET-MAD searched, at 0 K with static nuclei. One-shot HSE06 is HSE06's energy and levels on r²SCAN+rVV10's orbitals, without self-consistency. It hasn't been checked against measurements. A search with twice the effort, from another seed, found a lower form, by over 0.02 J/m², in 3 of 34 films with an ending or moved ions that keep their phase. The largest gain was 0.09 J/m², or 8% of their mean surface energy. The records give the forms so found, but a film with no such start may have missed as much."], "members": [{"member": "1 × (HF taken up) on each face", "note": "A film that we count as having left this phase is 0.05 J/m² lower in r²SCAN+rVV10.", "r²SCAN+rVV10": 0.689, "r²SCAN": 0.47, "PBEsol": 0.437, "LDA": 0.542, "one-shot HSE06": 0.392, "HSE06": 0.388}, {"member": "3 × (HF taken up) on each face", "note": "A film that we count as having left this phase is 0.14 J/m² lower in r²SCAN+rVV10. Any faces with which it leaves its phase are passed over, so its faces needn't be those that it has at other thicknesses. It was cut through a plane of cations, which left at least one face grooved or stepped, with its outer plane only partly filled. Its layers here are equal groups of cations in order of their heights as cut, and one may span two planes. It lies on another cut of the crystal than the one that breaks the fewest bonds, on which it ended higher or left its phase. Like films may lie on either cut, and a difference between them can be mainly due to that.", "r²SCAN+rVV10": -0.867, "r²SCAN": -0.988, "PBEsol": -0.858, "LDA": -1.046, "one-shot HSE06": -0.871}], "agreement": {"margin": 0.02, "all methods": {"on_each_member's_sign": {"agree": 2, "disagree": 0}, "on_each_pair's_order": {"agree": 1, "disagree": 0}}, "r²SCAN against r²SCAN+rVV10": {"on_each_member's_sign": {"agree": 2, "disagree": 0}, "on_each_pair's_order": {"agree": 1, "disagree": 0}, "mean_difference": -0.17, "mean_absolute_difference_as_percent_of_the_mean_size": 21.9, "mean_absolute_difference_in_changes_between_members_as_percent_of_their_mean_size": 6.3}, "PBEsol against r²SCAN+rVV10": {"on_each_member's_sign": {"agree": 2, "disagree": 0}, "on_each_pair's_order": {"agree": 1, "disagree": 0}, "mean_difference": -0.121, "mean_absolute_difference_as_percent_of_the_mean_size": 16.8, "mean_absolute_difference_in_changes_between_members_as_percent_of_their_mean_size": 16.8}, "LDA against r²SCAN+rVV10": {"on_each_member's_sign": {"agree": 2, "disagree": 0}, "on_each_pair's_order": {"agree": 1, "disagree": 0}, "mean_difference": -0.163, "mean_absolute_difference_as_percent_of_the_mean_size": 21.0, "mean_absolute_difference_in_changes_between_members_as_percent_of_their_mean_size": 2.1}, "one-shot HSE06 against r²SCAN+rVV10": {"on_each_member's_sign": {"agree": 2, "disagree": 0}, "on_each_pair's_order": {"agree": 1, "disagree": 0}, "mean_difference": -0.15, "mean_absolute_difference_as_percent_of_the_mean_size": 19.3, "mean_absolute_difference_in_changes_between_members_as_percent_of_their_mean_size": 18.8}}}, {"quantity": "the film's energy over the compound's usual crystal, against free HF at 0 K, in meV per cation", "methods_and_checks": ["Single points, in VASP unless another code is named, on r²SCAN+rVV10 structures that the learned potential PET-MAD searched, at 0 K with static nuclei. One-shot HSE06 is HSE06's energy and levels on r²SCAN+rVV10's orbitals, without self-consistency. It hasn't been checked against measurements. A search with twice the effort, from another seed, found a lower form, by over 0.02 J/m², in 3 of 34 films with an ending or moved ions that keep their phase. The largest gain was 0.09 J/m², or 8% of their mean surface energy. The records give the forms so found, but a film with no such start may have missed as much."], "members": [{"member": "1 × (HF taken up) on each face", "note": "A film that we count as having left this phase is 0.05 J/m² lower in r²SCAN+rVV10.", "r²SCAN+rVV10": 325.6, "r²SCAN": 282.4, "PBEsol": 260.1, "LDA": 270.0, "one-shot HSE06": 267.9, "HSE06": 266.1}, {"member": "3 × (HF taken up) on each face", "note": "A film that we count as having left this phase is 0.14 J/m² lower in r²SCAN+rVV10. Any faces with which it leaves its phase are passed over, so its faces needn't be those that it has at other thicknesses. It was cut through a plane of cations, which left at least one face grooved or stepped, with its outer plane only partly filled. Its layers here are equal groups of cations in order of their heights as cut, and one may span two planes. It lies on another cut of the crystal than the one that breaks the fewest bonds, on which it ended higher or left its phase. Like films may lie on either cut, and a difference between them can be mainly due to that.", "r²SCAN+rVV10": -120.9, "r²SCAN": -135.8, "PBEsol": -111.2, "LDA": -185.6, "one-shot HSE06": -94.6}], "agreement": {"margin": 3.0, "all methods": {"on_each_member's_sign": {"agree": 2, "disagree": 0}, "on_each_pair's_order": {"agree": 1, "disagree": 0}}, "r²SCAN against r²SCAN+rVV10": {"on_each_member's_sign": {"agree": 2, "disagree": 0}, "on_each_pair's_order": {"agree": 1, "disagree": 0}, "mean_difference": -29.1, "mean_absolute_difference_as_percent_of_the_mean_size": 13.0, "mean_absolute_difference_in_changes_between_members_as_percent_of_their_mean_size": 6.3}, "PBEsol against r²SCAN+rVV10": {"on_each_member's_sign": {"agree": 2, "disagree": 0}, "on_each_pair's_order": {"agree": 1, "disagree": 0}, "mean_difference": -27.9, "mean_absolute_difference_as_percent_of_the_mean_size": 16.8, "mean_absolute_difference_in_changes_between_members_as_percent_of_their_mean_size": 16.8}, "LDA against r²SCAN+rVV10": {"on_each_member's_sign": {"agree": 2, "disagree": 0}, "on_each_pair's_order": {"agree": 1, "disagree": 0}, "mean_difference": -60.2, "mean_absolute_difference_as_percent_of_the_mean_size": 26.9, "mean_absolute_difference_in_changes_between_members_as_percent_of_their_mean_size": 2.0}, "one-shot HSE06 against r²SCAN+rVV10": {"on_each_member's_sign": {"agree": 2, "disagree": 0}, "on_each_pair's_order": {"agree": 1, "disagree": 0}, "mean_difference": -15.7, "mean_absolute_difference_as_percent_of_the_mean_size": 18.8, "mean_absolute_difference_in_changes_between_members_as_percent_of_their_mean_size": 18.8}}}, {"quantity": "the mean surface energy of its two faces, against free HCl at 0 K, in J/m²", "methods_and_checks": ["Single points, in VASP unless another code is named, on r²SCAN+rVV10 structures that the learned potential PET-MAD searched, at 0 K with static nuclei. One-shot HSE06 is HSE06's energy and levels on r²SCAN+rVV10's orbitals, without self-consistency. It hasn't been checked against measurements. A search with twice the effort, from another seed, found a lower form, by over 0.02 J/m², in 3 of 34 films with an ending or moved ions that keep their phase. The largest gain was 0.09 J/m², or 8% of their mean surface energy. The records give the forms so found, but a film with no such start may have missed as much."], "members": [{"member": "1 × (HCl taken up) on each face", "r²SCAN+rVV10": 0.747, "r²SCAN": 0.557, "PBEsol": 0.509, "LDA": 0.609, "one-shot HSE06": 0.462}, {"member": "3 × (HCl taken up) on each face", "note": "Some of its molecules are on no cation, and its levels depend on how those are turned, so they aren't compared.", "r²SCAN+rVV10": -0.298, "r²SCAN": -0.297, "PBEsol": -0.425, "LDA": -0.664, "one-shot HSE06": -0.247}], "agreement": {"margin": 0.02, "all methods": {"on_each_member's_sign": {"agree": 2, "disagree": 0}, "on_each_pair's_order": {"agree": 1, "disagree": 0}}, "r²SCAN against r²SCAN+rVV10": {"on_each_member's_sign": {"agree": 2, "disagree": 0}, "on_each_pair's_order": {"agree": 1, "disagree": 0}, "mean_difference": -0.0945, "mean_absolute_difference_as_percent_of_the_mean_size": 18.3, "mean_absolute_difference_in_changes_between_members_as_percent_of_their_mean_size": 18.3}, "PBEsol against r²SCAN+rVV10": {"on_each_member's_sign": {"agree": 2, "disagree": 0}, "on_each_pair's_order": {"agree": 1, "disagree": 0}, "mean_difference": -0.182, "mean_absolute_difference_as_percent_of_the_mean_size": 34.9, "mean_absolute_difference_in_changes_between_members_as_percent_of_their_mean_size": 10.6}, "LDA against r²SCAN+rVV10": {"on_each_member's_sign": {"agree": 2, "disagree": 0}, "on_each_pair's_order": {"agree": 1, "disagree": 0}, "mean_difference": -0.252, "mean_absolute_difference_as_percent_of_the_mean_size": 48.2, "mean_absolute_difference_in_changes_between_members_as_percent_of_their_mean_size": 21.8}, "one-shot HSE06 against r²SCAN+rVV10": {"on_each_member's_sign": {"agree": 2, "disagree": 0}, "on_each_pair's_order": {"agree": 1, "disagree": 0}, "mean_difference": -0.117, "mean_absolute_difference_as_percent_of_the_mean_size": 32.2, "mean_absolute_difference_in_changes_between_members_as_percent_of_their_mean_size": 32.2}}}, {"quantity": "the film's energy over the compound's usual crystal, against free HCl at 0 K, in meV per cation", "methods_and_checks": ["Single points, in VASP unless another code is named, on r²SCAN+rVV10 structures that the learned potential PET-MAD searched, at 0 K with static nuclei. One-shot HSE06 is HSE06's energy and levels on r²SCAN+rVV10's orbitals, without self-consistency. It hasn't been checked against measurements. A search with twice the effort, from another seed, found a lower form, by over 0.02 J/m², in 3 of 34 films with an ending or moved ions that keep their phase. The largest gain was 0.09 J/m², or 8% of their mean surface energy. The records give the forms so found, but a film with no such start may have missed as much."], "members": [{"member": "1 × (HCl taken up) on each face", "r²SCAN+rVV10": 342.1, "r²SCAN": 307.4, "PBEsol": 281.0, "LDA": 289.3, "one-shot HSE06": 288.1}, {"member": "3 × (HCl taken up) on each face", "note": "Some of its molecules are on no cation, and its levels depend on how those are turned, so they aren't compared.", "r²SCAN+rVV10": 42.4, "r²SCAN": 62.4, "PBEsol": 12.9, "LDA": -76.1, "one-shot HSE06": 84.7}], "agreement": {"margin": 3.0, "all methods": {"on_each_member's_sign": {"agree": 1, "disagree": 1}, "on_each_pair's_order": {"agree": 1, "disagree": 0}}, "r²SCAN against r²SCAN+rVV10": {"on_each_member's_sign": {"agree": 2, "disagree": 0}, "on_each_pair's_order": {"agree": 1, "disagree": 0}, "mean_difference": -7.35, "mean_absolute_difference_as_percent_of_the_mean_size": 14.2, "mean_absolute_difference_in_changes_between_members_as_percent_of_their_mean_size": 18.3}, "PBEsol against r²SCAN+rVV10": {"on_each_member's_sign": {"agree": 2, "disagree": 0}, "on_each_pair's_order": {"agree": 1, "disagree": 0}, "mean_difference": -45.3, "mean_absolute_difference_as_percent_of_the_mean_size": 23.6, "mean_absolute_difference_in_changes_between_members_as_percent_of_their_mean_size": 10.5}, "LDA against r²SCAN+rVV10": {"on_each_member's_sign": {"agree": 1, "disagree": 1}, "on_each_pair's_order": {"agree": 1, "disagree": 0}, "mean_difference": -85.7, "mean_absolute_difference_as_percent_of_the_mean_size": 44.6, "mean_absolute_difference_in_changes_between_members_as_percent_of_their_mean_size": 21.9}, "one-shot HSE06 against r²SCAN+rVV10": {"on_each_member's_sign": {"agree": 2, "disagree": 0}, "on_each_pair's_order": {"agree": 1, "disagree": 0}, "mean_difference": -5.85, "mean_absolute_difference_as_percent_of_the_mean_size": 25.0, "mean_absolute_difference_in_changes_between_members_as_percent_of_their_mean_size": 32.1}}}, {"quantity": "the mean surface energy of its two faces, against free NH3 at 0 K, in J/m²", "methods_and_checks": ["Single points, in VASP unless another code is named, on r²SCAN+rVV10 structures that the learned potential PET-MAD searched, at 0 K with static nuclei. One-shot HSE06 is HSE06's energy and levels on r²SCAN+rVV10's orbitals, without self-consistency. r²SCAN+rVV10's adsorption energies of water, with no vibrations, against 10 heats measured on oxides' powders: 39% off on average (our mark is 25%), and 10 are too large in size; the changes between them are 59% off (mark 50%), and 26 of 33 go the right way. This missed our marks. r²SCAN+rVV10's adsorption energies of water and ammonia, with no vibrations, against 6 from thermal desorption off single faces of TiO2 and MgO: 24% off on average (our mark is 25%), and 5 are too large in size; the changes between them are 40% off (mark 50%), and 6 of 6 go the right way. This met our marks. r²SCAN+rVV10's surface energies with water, against 7 measured on powders: 62% off on average (our mark is 25%), and 0 are too large in size; the changes between them are 92% off (mark 50%), and 13 of 17 go the right way. This missed our marks. A search with twice the effort, from another seed, found a lower form, by over 0.02 J/m², in 3 of 34 films with an ending or moved ions that keep their phase. The largest gain was 0.09 J/m², or 8% of their mean surface energy. The records give the forms so found, but a film with no such start may have missed as much."], "members": [{"member": "1 × (NH3 taken up) on each face", "note": "A film that we count as having left this phase is 0.14 J/m² lower in r²SCAN+rVV10. Any faces with which it leaves its phase are passed over, so its faces needn't be those that it has at other thicknesses.", "r²SCAN+rVV10": 1.224, "r²SCAN": 1.028, "PBEsol": 0.925, "LDA": 0.995, "one-shot HSE06": 0.929}, {"member": "3 × (NH3 taken up) on each face", "note": "Some of its molecules are on no cation, and its levels depend on how those are turned, so they aren't compared.", "r²SCAN+rVV10": 0.353, "r²SCAN": 0.298, "PBEsol": 0.21, "LDA": 0.011, "one-shot HSE06": 0.34}], "agreement": {"margin": 0.02, "all methods": {"on_each_member's_sign": {"agree": 1, "disagree": 0, "too_close_to_tell": 1}, "on_each_pair's_order": {"agree": 1, "disagree": 0}}, "r²SCAN against r²SCAN+rVV10": {"on_each_member's_sign": {"agree": 2, "disagree": 0}, "on_each_pair's_order": {"agree": 1, "disagree": 0}, "mean_difference": -0.125, "mean_absolute_difference_as_percent_of_the_mean_size": 15.9, "mean_absolute_difference_in_changes_between_members_as_percent_of_their_mean_size": 16.2}, "PBEsol against r²SCAN+rVV10": {"on_each_member's_sign": {"agree": 2, "disagree": 0}, "on_each_pair's_order": {"agree": 1, "disagree": 0}, "mean_difference": -0.221, "mean_absolute_difference_as_percent_of_the_mean_size": 28.0, "mean_absolute_difference_in_changes_between_members_as_percent_of_their_mean_size": 17.9}, "LDA against r²SCAN+rVV10": {"on_each_member's_sign": {"agree": 1, "disagree": 0, "too_close_to_tell": 1}, "on_each_pair's_order": {"agree": 1, "disagree": 0}, "mean_difference": -0.285, "mean_absolute_difference_as_percent_of_the_mean_size": 36.2, "mean_absolute_difference_in_changes_between_members_as_percent_of_their_mean_size": 13.0}, "one-shot HSE06 against r²SCAN+rVV10": {"on_each_member's_sign": {"agree": 2, "disagree": 0}, "on_each_pair's_order": {"agree": 1, "disagree": 0}, "mean_difference": -0.154, "mean_absolute_difference_as_percent_of_the_mean_size": 19.5, "mean_absolute_difference_in_changes_between_members_as_percent_of_their_mean_size": 32.4}}}, {"quantity": "the film's energy over the compound's usual crystal, against free NH3 at 0 K, in meV per cation", "methods_and_checks": ["Single points, in VASP unless another code is named, on r²SCAN+rVV10 structures that the learned potential PET-MAD searched, at 0 K with static nuclei. One-shot HSE06 is HSE06's energy and levels on r²SCAN+rVV10's orbitals, without self-consistency. r²SCAN+rVV10's adsorption energies of water, with no vibrations, against 10 heats measured on oxides' powders: 39% off on average (our mark is 25%), and 10 are too large in size; the changes between them are 59% off (mark 50%), and 26 of 33 go the right way. This missed our marks. r²SCAN+rVV10's adsorption energies of water and ammonia, with no vibrations, against 6 from thermal desorption off single faces of TiO2 and MgO: 24% off on average (our mark is 25%), and 5 are too large in size; the changes between them are 40% off (mark 50%), and 6 of 6 go the right way. This met our marks. r²SCAN+rVV10's surface energies with water, against 7 measured on powders: 62% off on average (our mark is 25%), and 0 are too large in size; the changes between them are 92% off (mark 50%), and 13 of 17 go the right way. This missed our marks. A search with twice the effort, from another seed, found a lower form, by over 0.02 J/m², in 3 of 34 films with an ending or moved ions that keep their phase. The largest gain was 0.09 J/m², or 8% of their mean surface energy. The records give the forms so found, but a film with no such start may have missed as much."], "members": [{"member": "1 × (NH3 taken up) on each face", "note": "A film that we count as having left this phase is 0.14 J/m² lower in r²SCAN+rVV10. Any faces with which it leaves its phase are passed over, so its faces needn't be those that it has at other thicknesses.", "r²SCAN+rVV10": 478.8, "r²SCAN": 442.5, "PBEsol": 400.2, "LDA": 399.9, "one-shot HSE06": 421.9}, {"member": "3 × (NH3 taken up) on each face", "note": "Some of its molecules are on no cation, and its levels depend on how those are turned, so they aren't compared.", "r²SCAN+rVV10": 229.0, "r²SCAN": 233.1, "PBEsol": 195.2, "LDA": 117.8, "one-shot HSE06": 253.1}], "agreement": {"margin": 3.0, "all methods": {"on_each_member's_sign": {"agree": 2, "disagree": 0}, "on_each_pair's_order": {"agree": 1, "disagree": 0}}, "r²SCAN against r²SCAN+rVV10": {"on_each_member's_sign": {"agree": 2, "disagree": 0}, "on_each_pair's_order": {"agree": 1, "disagree": 0}, "mean_difference": -16.1, "mean_absolute_difference_as_percent_of_the_mean_size": 5.7, "mean_absolute_difference_in_changes_between_members_as_percent_of_their_mean_size": 16.2}, "PBEsol against r²SCAN+rVV10": {"on_each_member's_sign": {"agree": 2, "disagree": 0}, "on_each_pair's_order": {"agree": 1, "disagree": 0}, "mean_difference": -56.2, "mean_absolute_difference_as_percent_of_the_mean_size": 15.9, "mean_absolute_difference_in_changes_between_members_as_percent_of_their_mean_size": 17.9}, "LDA against r²SCAN+rVV10": {"on_each_member's_sign": {"agree": 2, "disagree": 0}, "on_each_pair's_order": {"agree": 1, "disagree": 0}, "mean_difference": -95.1, "mean_absolute_difference_as_percent_of_the_mean_size": 26.9, "mean_absolute_difference_in_changes_between_members_as_percent_of_their_mean_size": 12.9}, "one-shot HSE06 against r²SCAN+rVV10": {"on_each_member's_sign": {"agree": 2, "disagree": 0}, "on_each_pair's_order": {"agree": 1, "disagree": 0}, "mean_difference": -16.4, "mean_absolute_difference_as_percent_of_the_mean_size": 11.4, "mean_absolute_difference_in_changes_between_members_as_percent_of_their_mean_size": 32.4}}}, {"quantity": "the mean surface energy of its two faces, against free HF and H2O at 0 K, in J/m²", "methods_and_checks": ["Single points, in VASP unless another code is named, on r²SCAN+rVV10 structures that the learned potential PET-MAD searched, at 0 K with static nuclei. One-shot HSE06 is HSE06's energy and levels on r²SCAN+rVV10's orbitals, without self-consistency. It hasn't been checked against measurements. A search with twice the effort, from another seed, found a lower form, by over 0.02 J/m², in 3 of 34 films with an ending or moved ions that keep their phase. The largest gain was 0.09 J/m², or 8% of their mean surface energy. The records give the forms so found, but a film with no such start may have missed as much."], "members": [{"member": "1 × (O replaced by 2 F) on each face", "note": "A film that we count as having left this phase is 0.15 J/m² lower in r²SCAN+rVV10. Any faces with which it leaves its phase are passed over, so its faces needn't be those that it has at other thicknesses.", "r²SCAN+rVV10": 0.567, "r²SCAN": 0.328, "PBEsol": 0.326, "LDA": 0.462, "one-shot HSE06": 0.255, "HSE06": 0.252}, {"member": "2 × (O replaced by 2 F) on each face", "note": "A film that we count as having left this phase is 0.19 J/m² lower in r²SCAN+rVV10. Any faces with which it leaves its phase are passed over, so its faces needn't be those that it has at other thicknesses.", "r²SCAN+rVV10": -0.261, "r²SCAN": -0.468, "PBEsol": -0.366, "LDA": -0.345, "one-shot HSE06": -0.442}, {"member": "3 × (O replaced by 2 F) on each face", "note": "A film that we count as having left this phase is 0.03 J/m² lower in r²SCAN+rVV10. It was cut through a plane of cations, which left at least one face grooved or stepped, with its outer plane only partly filled. Its layers here are equal groups of cations in order of their heights as cut, and one may span two planes. It lies on another cut of the crystal than the one that breaks the fewest bonds, on which it ended higher or left its phase. Like films may lie on either cut, and a difference between them can be mainly due to that.", "r²SCAN+rVV10": -1.058, "r²SCAN": -1.236, "PBEsol": -1.021, "LDA": -1.128, "one-shot HSE06": -1.101}], "agreement": {"margin": 0.02, "all methods": {"on_each_member's_sign": {"agree": 3, "disagree": 0}, "on_each_pair's_order": {"agree": 3, "disagree": 0}}, "r²SCAN against r²SCAN+rVV10": {"on_each_member's_sign": {"agree": 3, "disagree": 0}, "on_each_pair's_order": {"agree": 3, "disagree": 0}, "mean_difference": -0.208, "mean_absolute_difference_as_percent_of_the_mean_size": 33.1, "mean_absolute_difference_in_changes_between_members_as_percent_of_their_mean_size": 3.8}, "PBEsol against r²SCAN+rVV10": {"on_each_member's_sign": {"agree": 3, "disagree": 0}, "on_each_pair's_order": {"agree": 3, "disagree": 0}, "mean_difference": -0.103, "mean_absolute_difference_as_percent_of_the_mean_size": 20.3, "mean_absolute_difference_in_changes_between_members_as_percent_of_their_mean_size": 17.1}, "LDA against r²SCAN+rVV10": {"on_each_member's_sign": {"agree": 3, "disagree": 0}, "on_each_pair's_order": {"agree": 3, "disagree": 0}, "mean_difference": -0.0863, "mean_absolute_difference_as_percent_of_the_mean_size": 13.7, "mean_absolute_difference_in_changes_between_members_as_percent_of_their_mean_size": 2.2}, "one-shot HSE06 against r²SCAN+rVV10": {"on_each_member's_sign": {"agree": 3, "disagree": 0}, "on_each_pair's_order": {"agree": 3, "disagree": 0}, "mean_difference": -0.179, "mean_absolute_difference_as_percent_of_the_mean_size": 28.4, "mean_absolute_difference_in_changes_between_members_as_percent_of_their_mean_size": 16.6}}}, {"quantity": "the film's energy over the compound's usual crystal, against free HF and H2O at 0 K, in meV per cation", "methods_and_checks": ["Single points, in VASP unless another code is named, on r²SCAN+rVV10 structures that the learned potential PET-MAD searched, at 0 K with static nuclei. One-shot HSE06 is HSE06's energy and levels on r²SCAN+rVV10's orbitals, without self-consistency. It hasn't been checked against measurements. A search with twice the effort, from another seed, found a lower form, by over 0.02 J/m², in 3 of 34 films with an ending or moved ions that keep their phase. The largest gain was 0.09 J/m², or 8% of their mean surface energy. The records give the forms so found, but a film with no such start may have missed as much."], "members": [{"member": "1 × (O replaced by 2 F) on each face", "note": "A film that we count as having left this phase is 0.15 J/m² lower in r²SCAN+rVV10. Any faces with which it leaves its phase are passed over, so its faces needn't be those that it has at other thicknesses.", "r²SCAN+rVV10": 290.4, "r²SCAN": 241.6, "PBEsol": 228.3, "LDA": 247.0, "one-shot HSE06": 228.7, "HSE06": 227.0}, {"member": "2 × (O replaced by 2 F) on each face", "note": "A film that we count as having left this phase is 0.19 J/m² lower in r²SCAN+rVV10. Any faces with which it leaves its phase are passed over, so its faces needn't be those that it has at other thicknesses.", "r²SCAN+rVV10": 52.9, "r²SCAN": 13.2, "PBEsol": 29.8, "LDA": 15.5, "one-shot HSE06": 28.7}, {"member": "3 × (O replaced by 2 F) on each face", "note": "A film that we count as having left this phase is 0.03 J/m² lower in r²SCAN+rVV10. It was cut through a plane of cations, which left at least one face grooved or stepped, with its outer plane only partly filled. Its layers here are equal groups of cations in order of their heights as cut, and one may span two planes. It lies on another cut of the crystal than the one that breaks the fewest bonds, on which it ended higher or left its phase. Like films may lie on either cut, and a difference between them can be mainly due to that.", "r²SCAN+rVV10": -175.9, "r²SCAN": -207.1, "PBEsol": -158.1, "LDA": -209.0, "one-shot HSE06": -160.3}], "agreement": {"margin": 3.0, "all methods": {"on_each_member's_sign": {"agree": 3, "disagree": 0}, "on_each_pair's_order": {"agree": 3, "disagree": 0}}, "r²SCAN against r²SCAN+rVV10": {"on_each_member's_sign": {"agree": 3, "disagree": 0}, "on_each_pair's_order": {"agree": 3, "disagree": 0}, "mean_difference": -39.9, "mean_absolute_difference_as_percent_of_the_mean_size": 23.1, "mean_absolute_difference_in_changes_between_members_as_percent_of_their_mean_size": 3.8}, "PBEsol against r²SCAN+rVV10": {"on_each_member's_sign": {"agree": 3, "disagree": 0}, "on_each_pair's_order": {"agree": 3, "disagree": 0}, "mean_difference": -22.5, "mean_absolute_difference_as_percent_of_the_mean_size": 19.8, "mean_absolute_difference_in_changes_between_members_as_percent_of_their_mean_size": 17.1}, "LDA against r²SCAN+rVV10": {"on_each_member's_sign": {"agree": 3, "disagree": 0}, "on_each_pair's_order": {"agree": 3, "disagree": 0}, "mean_difference": -38.0, "mean_absolute_difference_as_percent_of_the_mean_size": 21.9, "mean_absolute_difference_in_changes_between_members_as_percent_of_their_mean_size": 2.2}, "one-shot HSE06 against r²SCAN+rVV10": {"on_each_member's_sign": {"agree": 3, "disagree": 0}, "on_each_pair's_order": {"agree": 3, "disagree": 0}, "mean_difference": -23.4, "mean_absolute_difference_as_percent_of_the_mean_size": 19.5, "mean_absolute_difference_in_changes_between_members_as_percent_of_their_mean_size": 16.6}}}, {"quantity": "the mean surface energy of its two faces, against free NH3 and H2O at 0 K, in J/m²", "methods_and_checks": ["Single points, in VASP unless another code is named, on r²SCAN+rVV10 structures that the learned potential PET-MAD searched, at 0 K with static nuclei. One-shot HSE06 is HSE06's energy and levels on r²SCAN+rVV10's orbitals, without self-consistency. It hasn't been checked against measurements. A search with twice the effort, from another seed, found a lower form, by over 0.02 J/m², in 3 of 34 films with an ending or moved ions that keep their phase. The largest gain was 0.09 J/m², or 8% of their mean surface energy. The records give the forms so found, but a film with no such start may have missed as much."], "members": [{"member": "1 × (O replaced by NH) on each face", "note": "A film that we count as having left this phase is 0.15 J/m² lower in r²SCAN+rVV10. Any faces with which it leaves its phase are passed over, so its faces needn't be those that it has at other thicknesses.", "r²SCAN+rVV10": 2.312, "r²SCAN": 2.063, "PBEsol": 1.869, "LDA": 2.14, "one-shot HSE06": 1.871, "HSE06": 1.867}, {"member": "3 × (O replaced by NH) on each face", "note": "A film that we count as having left this phase is 0.13 J/m² lower in r²SCAN+rVV10. Any faces with which it leaves its phase are passed over, so its faces needn't be those that it has at other thicknesses.", "r²SCAN+rVV10": 3.094, "r²SCAN": 2.872, "PBEsol": 2.6, "LDA": 2.871, "one-shot HSE06": 2.618, "HSE06": 2.613}, {"member": "1 × (3 O replaced by 2 N) on each face", "note": "A film that we count as having left this phase is 0.19 J/m² lower in r²SCAN+rVV10. Any faces with which it leaves its phase are passed over, so its faces needn't be those that it has at other thicknesses.", "r²SCAN+rVV10": 3.907, "r²SCAN": 3.59, "PBEsol": 3.25, "LDA": 3.681, "one-shot HSE06": 3.216, "HSE06": 3.209}], "agreement": {"margin": 0.02, "all methods": {"on_each_member's_sign": {"agree": 3, "disagree": 0}, "on_each_pair's_order": {"agree": 3, "disagree": 0}}, "r²SCAN against r²SCAN+rVV10": {"on_each_member's_sign": {"agree": 3, "disagree": 0}, "on_each_pair's_order": {"agree": 3, "disagree": 0}, "mean_difference": -0.263, "mean_absolute_difference_as_percent_of_the_mean_size": 8.5, "mean_absolute_difference_in_changes_between_members_as_percent_of_their_mean_size": 6.0}, "PBEsol against r²SCAN+rVV10": {"on_each_member's_sign": {"agree": 3, "disagree": 0}, "on_each_pair's_order": {"agree": 3, "disagree": 0}, "mean_difference": -0.531, "mean_absolute_difference_as_percent_of_the_mean_size": 17.1, "mean_absolute_difference_in_changes_between_members_as_percent_of_their_mean_size": 13.4}, "LDA against r²SCAN+rVV10": {"on_each_member's_sign": {"agree": 3, "disagree": 0}, "on_each_pair's_order": {"agree": 3, "disagree": 0}, "mean_difference": -0.207, "mean_absolute_difference_as_percent_of_the_mean_size": 6.7, "mean_absolute_difference_in_changes_between_members_as_percent_of_their_mean_size": 3.4}, "one-shot HSE06 against r²SCAN+rVV10": {"on_each_member's_sign": {"agree": 3, "disagree": 0}, "on_each_pair's_order": {"agree": 3, "disagree": 0}, "mean_difference": -0.536, "mean_absolute_difference_as_percent_of_the_mean_size": 17.3, "mean_absolute_difference_in_changes_between_members_as_percent_of_their_mean_size": 15.7}, "HSE06 against r²SCAN+rVV10": {"on_each_member's_sign": {"agree": 3, "disagree": 0}, "on_each_pair's_order": {"agree": 3, "disagree": 0}, "mean_difference": -0.541, "mean_absolute_difference_as_percent_of_the_mean_size": 17.4, "mean_absolute_difference_in_changes_between_members_as_percent_of_their_mean_size": 15.9}}}, {"quantity": "the film's energy over the compound's usual crystal, against free NH3 and H2O at 0 K, in meV per cation", "methods_and_checks": ["Single points, in VASP unless another code is named, on r²SCAN+rVV10 structures that the learned potential PET-MAD searched, at 0 K with static nuclei. One-shot HSE06 is HSE06's energy and levels on r²SCAN+rVV10's orbitals, without self-consistency. It hasn't been checked against measurements. A search with twice the effort, from another seed, found a lower form, by over 0.02 J/m², in 3 of 34 films with an ending or moved ions that keep their phase. The largest gain was 0.09 J/m², or 8% of their mean surface energy. The records give the forms so found, but a film with no such start may have missed as much."], "members": [{"member": "1 × (O replaced by NH) on each face", "note": "A film that we count as having left this phase is 0.15 J/m² lower in r²SCAN+rVV10. Any faces with which it leaves its phase are passed over, so its faces needn't be those that it has at other thicknesses.", "r²SCAN+rVV10": 791.2, "r²SCAN": 739.5, "PBEsol": 671.2, "LDA": 728.4, "one-shot HSE06": 692.3, "HSE06": 690.3}, {"member": "3 × (O replaced by NH) on each face", "note": "A film that we count as having left this phase is 0.13 J/m² lower in r²SCAN+rVV10. Any faces with which it leaves its phase are passed over, so its faces needn't be those that it has at other thicknesses.", "r²SCAN+rVV10": 1015.5, "r²SCAN": 971.4, "PBEsol": 880.7, "LDA": 938.3, "one-shot HSE06": 906.5, "HSE06": 904.4}, {"member": "1 × (3 O replaced by 2 N) on each face", "note": "A film that we count as having left this phase is 0.19 J/m² lower in r²SCAN+rVV10. Any faces with which it leaves its phase are passed over, so its faces needn't be those that it has at other thicknesses.", "r²SCAN+rVV10": 1248.7, "r²SCAN": 1177.6, "PBEsol": 1067.3, "LDA": 1170.6, "one-shot HSE06": 1078.2, "HSE06": 1075.3}], "agreement": {"margin": 3.0, "all methods": {"on_each_member's_sign": {"agree": 3, "disagree": 0}, "on_each_pair's_order": {"agree": 3, "disagree": 0}}, "r²SCAN against r²SCAN+rVV10": {"on_each_member's_sign": {"agree": 3, "disagree": 0}, "on_each_pair's_order": {"agree": 3, "disagree": 0}, "mean_difference": -55.6, "mean_absolute_difference_as_percent_of_the_mean_size": 5.5, "mean_absolute_difference_in_changes_between_members_as_percent_of_their_mean_size": 5.9}, "PBEsol against r²SCAN+rVV10": {"on_each_member's_sign": {"agree": 3, "disagree": 0}, "on_each_pair's_order": {"agree": 3, "disagree": 0}, "mean_difference": -145.0, "mean_absolute_difference_as_percent_of_the_mean_size": 14.3, "mean_absolute_difference_in_changes_between_members_as_percent_of_their_mean_size": 13.4}, "LDA against r²SCAN+rVV10": {"on_each_member's_sign": {"agree": 3, "disagree": 0}, "on_each_pair's_order": {"agree": 3, "disagree": 0}, "mean_difference": -72.7, "mean_absolute_difference_as_percent_of_the_mean_size": 7.1, "mean_absolute_difference_in_changes_between_members_as_percent_of_their_mean_size": 3.3}, "one-shot HSE06 against r²SCAN+rVV10": {"on_each_member's_sign": {"agree": 3, "disagree": 0}, "on_each_pair's_order": {"agree": 3, "disagree": 0}, "mean_difference": -126.0, "mean_absolute_difference_as_percent_of_the_mean_size": 12.4, "mean_absolute_difference_in_changes_between_members_as_percent_of_their_mean_size": 15.7}, "HSE06 against r²SCAN+rVV10": {"on_each_member's_sign": {"agree": 3, "disagree": 0}, "on_each_pair's_order": {"agree": 3, "disagree": 0}, "mean_difference": -128.0, "mean_absolute_difference_as_percent_of_the_mean_size": 12.6, "mean_absolute_difference_in_changes_between_members_as_percent_of_their_mean_size": 15.8}}}, {"quantity": "the mean surface energy of its two faces, against free O2 at 0 K, in J/m²", "methods_and_checks": ["Single points, in VASP unless another code is named, on r²SCAN+rVV10 structures that the learned potential PET-MAD searched, at 0 K with static nuclei. One-shot HSE06 is HSE06's energy and levels on r²SCAN+rVV10's orbitals, without self-consistency. It hasn't been checked against measurements. A search with twice the effort, from another seed, found a lower form, by over 0.02 J/m², in 3 of 34 films with an ending or moved ions that keep their phase. The largest gain was 0.09 J/m², or 8% of their mean surface energy. The records give the forms so found, but a film with no such start may have missed as much."], "members": [{"member": "1 × (O added as a peroxide) on each face", "note": "A film that we count as having left this phase is 0.30 J/m² lower in r²SCAN+rVV10. Any faces with which it leaves its phase are passed over, so its faces needn't be those that it has at other thicknesses.", "r²SCAN+rVV10": 1.948, "r²SCAN": 1.743, "PBEsol": 1.549, "LDA": 1.648, "one-shot HSE06": 1.683, "HSE06": 1.679}, {"member": "3 × (O added as a peroxide) on each face", "note": "A film that we count as having left this phase is 0.29 J/m² lower in r²SCAN+rVV10. Any faces with which it leaves its phase are passed over, so its faces needn't be those that it has at other thicknesses.", "r²SCAN+rVV10": 2.436, "r²SCAN": 2.308, "PBEsol": 2.028, "LDA": 1.912, "one-shot HSE06": 2.333}], "agreement": {"margin": 0.02, "all methods": {"on_each_member's_sign": {"agree": 2, "disagree": 0}, "on_each_pair's_order": {"agree": 1, "disagree": 0}}, "r²SCAN against r²SCAN+rVV10": {"on_each_member's_sign": {"agree": 2, "disagree": 0}, "on_each_pair's_order": {"agree": 1, "disagree": 0}, "mean_difference": -0.166, "mean_absolute_difference_as_percent_of_the_mean_size": 7.6, "mean_absolute_difference_in_changes_between_members_as_percent_of_their_mean_size": 15.8}, "PBEsol against r²SCAN+rVV10": {"on_each_member's_sign": {"agree": 2, "disagree": 0}, "on_each_pair's_order": {"agree": 1, "disagree": 0}, "mean_difference": -0.403, "mean_absolute_difference_as_percent_of_the_mean_size": 18.4, "mean_absolute_difference_in_changes_between_members_as_percent_of_their_mean_size": 1.8}, "LDA against r²SCAN+rVV10": {"on_each_member's_sign": {"agree": 2, "disagree": 0}, "on_each_pair's_order": {"agree": 1, "disagree": 0}, "mean_difference": -0.412, "mean_absolute_difference_as_percent_of_the_mean_size": 18.8, "mean_absolute_difference_in_changes_between_members_as_percent_of_their_mean_size": 45.9}, "one-shot HSE06 against r²SCAN+rVV10": {"on_each_member's_sign": {"agree": 2, "disagree": 0}, "on_each_pair's_order": {"agree": 1, "disagree": 0}, "mean_difference": -0.184, "mean_absolute_difference_as_percent_of_the_mean_size": 8.4, "mean_absolute_difference_in_changes_between_members_as_percent_of_their_mean_size": 33.2}}}, {"quantity": "the film's energy over the compound's usual crystal, against free O2 at 0 K, in meV per cation", "methods_and_checks": ["Single points, in VASP unless another code is named, on r²SCAN+rVV10 structures that the learned potential PET-MAD searched, at 0 K with static nuclei. One-shot HSE06 is HSE06's energy and levels on r²SCAN+rVV10's orbitals, without self-consistency. It hasn't been checked against measurements. A search with twice the effort, from another seed, found a lower form, by over 0.02 J/m², in 3 of 34 films with an ending or moved ions that keep their phase. The largest gain was 0.09 J/m², or 8% of their mean surface energy. The records give the forms so found, but a film with no such start may have missed as much."], "members": [{"member": "1 × (O added as a peroxide) on each face", "note": "A film that we count as having left this phase is 0.30 J/m² lower in r²SCAN+rVV10. Any faces with which it leaves its phase are passed over, so its faces needn't be those that it has at other thicknesses.", "r²SCAN+rVV10": 686.6, "r²SCAN": 647.4, "PBEsol": 579.2, "LDA": 587.3, "one-shot HSE06": 638.4, "HSE06": 636.5}, {"member": "3 × (O added as a peroxide) on each face", "note": "A film that we count as having left this phase is 0.29 J/m² lower in r²SCAN+rVV10. Any faces with which it leaves its phase are passed over, so its faces needn't be those that it has at other thicknesses.", "r²SCAN+rVV10": 826.8, "r²SCAN": 809.7, "PBEsol": 716.6, "LDA": 663.0, "one-shot HSE06": 824.7}], "agreement": {"margin": 3.0, "all methods": {"on_each_member's_sign": {"agree": 2, "disagree": 0}, "on_each_pair's_order": {"agree": 1, "disagree": 0}}, "r²SCAN against r²SCAN+rVV10": {"on_each_member's_sign": {"agree": 2, "disagree": 0}, "on_each_pair's_order": {"agree": 1, "disagree": 0}, "mean_difference": -28.1, "mean_absolute_difference_as_percent_of_the_mean_size": 3.7, "mean_absolute_difference_in_changes_between_members_as_percent_of_their_mean_size": 15.8}, "PBEsol against r²SCAN+rVV10": {"on_each_member's_sign": {"agree": 2, "disagree": 0}, "on_each_pair's_order": {"agree": 1, "disagree": 0}, "mean_difference": -109.0, "mean_absolute_difference_as_percent_of_the_mean_size": 14.4, "mean_absolute_difference_in_changes_between_members_as_percent_of_their_mean_size": 2.0}, "LDA against r²SCAN+rVV10": {"on_each_member's_sign": {"agree": 2, "disagree": 0}, "on_each_pair's_order": {"agree": 1, "disagree": 0}, "mean_difference": -132.0, "mean_absolute_difference_as_percent_of_the_mean_size": 17.4, "mean_absolute_difference_in_changes_between_members_as_percent_of_their_mean_size": 46.0}, "one-shot HSE06 against r²SCAN+rVV10": {"on_each_member's_sign": {"agree": 2, "disagree": 0}, "on_each_pair's_order": {"agree": 1, "disagree": 0}, "mean_difference": -25.1, "mean_absolute_difference_as_percent_of_the_mean_size": 3.3, "mean_absolute_difference_in_changes_between_members_as_percent_of_their_mean_size": 32.9}}}]}